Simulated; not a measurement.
{"reaction": "AlCpMe2 → AlCpMe + Me", "what": "Loss of Me from (cyclopentadienyl)dimethylaluminium as a radical, in the gas", "ligands": {"Cp": "cyclopentadienyl", "Me": "methyl"}, "about": "Each species is calculated as one uncharged molecule in vacuum, in its lowest form found, whatever its form in a real solid, liquid or vapour. Molecules are chosen to fill series, and some have never been made.", "series": ["Loss of Me from MCpMe2 as a radical, in the gas", "Loss of Me from AlMe2Z as a radical, in the gas"], "method": {"program": "The DFT code, in Gaussian basis sets, with all electrons and scalar relativity (X2C).", "structures": "Shapes, conformers and spins were searched with the learned potential OrbMol-v2. The lowest few of each spin were then relaxed in PBE0-D3(BJ), which also gave the harmonic vibrations. That used x2c-TZVPPall on C and H, and the energies' basis on other atoms.", "energies": "Single points on those structures, each with a search for lower electronic states, in x2c-TZVPPall (quadruple zeta from K on) with added diffuse functions, and with no counterpoise correction. Open shells are unrestricted, and so is a singlet where that lowers it. Each species has the spin that is lowest in ωB97M-V, which is the main method. ωB97M(2) is a double hybrid.", "CCSD(T)": "On restricted Hartree–Fock orbitals, in x2c-TZVPPall, plus MP2's change on going to x2c-QZVPPall with added diffuse functions. Hf to Hg instead have cc-pwCVTZ-PP and cc-pwCVQZ-PP, with core potentials. The valence is correlated, with any shells just under it, and the rest is frozen. It isn't extrapolated to a complete basis.", "thermal_terms": "An ideal gas at 1 bar, of rigid rotors with PBE0-D3(BJ)'s unscaled harmonic vibrations. The entropy of modes under about 100 cm⁻¹ is damped by Grimme's formula. Only one conformer counts, so entropies and free energies of floppy molecules are rough. All the methods share these terms, and the spin–orbit shift.", "charges_and_bond_orders": "Intrinsic charges and spin populations come from the DFT code's own form of intrinsic atomic orbitals, and bond orders are Wiberg–Mayer indices in similar orbitals.", "spin_orbit_coupling": "Only degenerate radicals' first-order lowering is counted, from their PBE0 orbitals, or for a free atom from the DFT code's built-in PBE atom."}, "check_against_measurements": "This reaction counts as unchecked, as the check had too few cases like it. On 36 measured main-group bond enthalpies (nearly all to H, halogens or alkyls, and none of them to Ga or In), ωB97M-V is off by a mean of 10 kJ/mol (3.1%), and passes the marks that were set beforehand.", "check_of_the_search": "Of 139 random reactions that were searched again, with 2.5 times the effort and other random starts, 0 of 263 species and 2 of 32 saddles came out over 4 kJ/mol lower. The largest fall in a barrier was 41 kJ/mol (13%). The reaction enthalpies moved by a mean of 0.1 kJ/mol (0.04%). That leaves out 1 whose repeat hadn't ended.", "products_less_reactants": {"enthalpy_at_298_K_kJ_per_mol": {"ωB97M-V": 333.2, "PBE0-D3(BJ)": 310.3, "r²SCAN-D4": 296.7, "ωB97M(2)": 328.5, "CCSD(T)": 321.1}, "agreement": "The 5 values agree on its sign. They span 37 kJ/mol, or 11% of ωB97M-V's.", "its_parts_kJ_per_mol": {"ωB97M-V electronic energy": 346.1, "spin–orbit shift": 0.0, "PBE0-D3(BJ) zero-point energy": -16.6, "heating to 298 K": 3.7}, "PBE0-D3(BJ)_entropy_at_298_K_J_per_mol_K": 149, "ωB97M-V_Gibbs_energy_at_1_bar_kJ_per_mol": {"298 K": 289, "500 K": 257, "700 K": 225}, "D3(BJ)_dispersion's_part_of_PBE0's_value_kJ_per_mol": 9.4}, "the_broken_bond_in_PBE0-D3(BJ)": {"ligand": "Me", "distances_Å": {"Al–C": 1.971}, "bond_order": 0.79, "relaxed_force_constant_N_per_m": 212, "ligand's_intrinsic_charge_e": -0.41, "ligand's_Bader_charge_e": -0.76, "electronic_energy_to_part_the_unrelaxed_fragments_kJ_per_mol": 368, "their_relaxation_afterwards_kJ_per_mol": {"the rest": -6, "the ligand": -40}}, "ceilings_on_the_rate": {"method": "A rough ceiling, as no path was searched: the equilibrium constant, times the rate at which the two products would rejoin if every collision of hard spheres 5 Å across did so, and at most kT/h. A barrier to rejoining, a change of spin or the need to line up makes the real rate lower, perhaps by powers of ten. It's the forward rate alone, in the high-pressure limit, so a small molecule at a reactor's pressure can be far slower, and a surface far faster. The rates aren't checked against measurements, and an error of 10 kJ/mol changes one 8-fold at 300 °C. The methods share their entropies, whose error can be tenfold too, and isn't in the spread.", "200 °C": {"log10_of_the_rate_per_s": {"ωB97M-V": -18.8, "PBE0-D3(BJ)": -16.3, "r²SCAN-D4": -14.8, "ωB97M(2)": -18.3, "CCSD(T)": -17.5}, "spread_across_methods_in_powers_of_ten": 4.0, "in_ωB97M-V": {"set_by": "the products' parting", "ΔH_kJ_per_mol": 333, "log10_of_the_prefactor_of_exp(−ΔH/RT)_per_s": 18.0}}, "300 °C": {"log10_of_the_rate_per_s": {"ωB97M-V": -12.3, "PBE0-D3(BJ)": -10.3, "r²SCAN-D4": -9.0, "ωB97M(2)": -11.9, "CCSD(T)": -11.2}, "spread_across_methods_in_powers_of_ten": 3.3, "in_ωB97M-V": {"set_by": "the products' parting", "ΔH_kJ_per_mol": 333, "log10_of_the_prefactor_of_exp(−ΔH/RT)_per_s": 18.0}}, "400 °C": {"log10_of_the_rate_per_s": {"ωB97M-V": -7.8, "PBE0-D3(BJ)": -6.0, "r²SCAN-D4": -5.0, "ωB97M(2)": -7.4, "CCSD(T)": -6.9}, "spread_across_methods_in_powers_of_ten": 2.8, "in_ωB97M-V": {"set_by": "the products' parting", "ΔH_kJ_per_mol": 332, "log10_of_the_prefactor_of_exp(−ΔH/RT)_per_s": 17.9}}}, "species": [{"species": "AlCpMe2", "name": "(cyclopentadienyl)dimethylaluminium", "formula": "C7H11Al", "spin": "singlet", "starts_relaxed": {"by the learned potential": 24, "by DFT, until clearly higher": 1}, "in_PBE0-D3(BJ)": {"bonds_to_the_centre": [{"ligand": "Cp", "count": 1, "binds": "by 5 of its 5 possible donor atoms", "distances_Å": {"Al–C": [2.261, 2.267, 2.271, 2.353, 2.357]}, "sum_of_those_bonds'_orders": 1.01, "ligand's_intrinsic_charge_e": -0.37}, {"ligand": "Me", "count": 2, "distances_Å": {"Al–C": 1.966}, "bond_order": 0.81, "relaxed_force_constant_N_per_m": 209, "ligand's_intrinsic_charge_e": -0.4}], "angles_degrees": {"C–Al–C": [111], "C–Al–Cp": [122, 127]}, "centre's_charge_e": {"intrinsic": 1.17, "Bader": 2.33}, "dipole_moment_D": 0.92, "highest_filled_level_eV": -6.25, "orbital_gap_eV": 5.9, "zero_point_energy_kJ_per_mol": 406.3, "entropy_at_298_K_J_per_mol_K": 414, "strongest_harmonic_infrared_bands_[cm⁻¹,km/mol]": [[595, 45], [678, 64], [745, 118], [832, 238], [1211, 55]], "atoms_Å": "Al 0.000 0.000 0.000; C -0.625 -2.169 0.665; C -1.549 -1.633 -0.271; C -0.871 -1.454 -1.497; C 0.483 -1.801 -1.296; C 0.620 -2.273 0.036; H -0.834 -2.390 1.700; H -2.596 -1.440 -0.092; H -1.290 -1.035 -2.397; H 1.265 -1.759 -2.040; H 1.542 -2.586 0.501; C 0.899 0.491 1.678; H 1.736 1.164 1.463; H 1.278 -0.344 2.269; H 0.206 1.060 2.307; C -0.408 1.598 -1.080; H -1.381 1.548 -1.575; H -0.384 2.508 -0.474; H 0.340 1.724 -1.871"}}, {"species": "AlCpMe", "name": "(cyclopentadienyl)(methyl)aluminium", "formula": "C6H8Al", "spin": "doublet", "⟨S²⟩_in_ωB97M-V": 0.753, "starts_relaxed": {"by the learned potential": 24, "by DFT, until clearly higher": 2}, "in_PBE0-D3(BJ)": {"bonds_to_the_centre": [{"ligand": "Cp", "count": 1, "binds": "by 5 of its 5 possible donor atoms", "distances_Å": {"Al–C": [2.232, 2.276, 2.277, 2.418, 2.419]}, "sum_of_those_bonds'_orders": 1.12, "ligand's_intrinsic_charge_e": -0.34}, {"ligand": "Me", "count": 1, "distances_Å": {"Al–C": 1.998}, "bond_order": 0.84, "relaxed_force_constant_N_per_m": 174, "ligand's_intrinsic_charge_e": -0.37}], "angles_degrees": {"C–Al–Cp": [131]}, "centre's_charge_e": {"intrinsic": 0.71, "Bader": 1.53}, "centre's_intrinsic_spin_population": 0.76, "dipole_moment_D": 0.88, "highest_filled_level_eV": -4.4, "orbital_gap_eV": 2.95, "zero_point_energy_kJ_per_mol": 311.5, "entropy_at_298_K_J_per_mol_K": 368, "strongest_harmonic_infrared_bands_[cm⁻¹,km/mol]": [[369, 36], [568, 64], [663, 17], [808, 52], [833, 210]], "atoms_Å": "Al 0.000 0.000 0.000; C 0.332 2.361 0.401; C 1.507 1.715 0.798; C 2.020 1.002 -0.317; C 1.175 1.257 -1.421; C 0.102 2.057 -0.967; H -0.325 2.932 1.037; H 1.917 1.698 1.796; H 2.924 0.413 -0.335; H 1.293 0.858 -2.417; H -0.719 2.417 -1.569; C -0.416 -1.514 -1.235; H -1.011 -2.283 -0.740; H 0.514 -1.968 -1.591; H -0.971 -1.145 -2.103"}}, {"species": "Me", "name": "methyl radical", "formula": "CH3", "smiles": "[CH3]", "spin": "doublet", "⟨S²⟩_in_ωB97M-V": 0.753}], "run_times": ["search over shapes, conformers and spins, with the learned potential OrbMol-v2, 3 runs (4 to 19 atoms): 14 to 117 s each on 4 vCPUs (AMD EPYC, Intel Xeon).", "PBE0-D3(BJ) relaxations and vibrations, in the DFT code, 2 runs (15 to 19 atoms): 135 s each on 8 vCPUs (AMD EPYC).", "single points in four functionals, with PBE0's charges and bond orders, in the DFT code, 2 runs (15 to 19 atoms): 60 to 101 s each on 8 vCPUs (AMD EPYC).", "PBE0-D3(BJ) relaxations and vibrations, in the DFT code (4 atoms): 14 s on 4 vCPUs (Intel Xeon).", "single points in four functionals, with PBE0's charges and bond orders, in the DFT code (4 atoms): 15 s on 4 vCPUs (AMD EPYC).", "CCSD(T) in a triple-zeta basis, and MP2 in a quadruple-zeta one, in the DFT code, 2 runs (15 to 19 atoms): 269 to 441 s each on 16 vCPUs (AMD EPYC, Intel Xeon).", "CCSD(T) in a triple-zeta basis, and MP2 in a quadruple-zeta one, in the DFT code (4 atoms): 4 s on 4 vCPUs (AMD EPYC).", "PBE0-D3(BJ) single points of the two unrelaxed fragments, in the DFT code (15 atoms): 9 s on 4 vCPUs (AMD EPYC)."]}